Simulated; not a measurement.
{"formula": "Cs2NaTbCl6", "space_group": "Fm-3m", "property": "infrared spectrum", "method": {"name": "r²SCAN+rVV10, from the harmonic vibrations at Γ and the Born charges, with the response to a field in r²SCAN", "program": "our DFT code", "known_error": "In our tests of r²SCAN on 200 measured infrared and Raman lines of 41 crystals, half of the frequencies were within 1.6% and nine in ten within 7%, soft ones worst, but no intensity was compared with a measurement; none of those tests used our PAW files with 4f in the core."}, "notes": ["By symmetry, the optical modes are A1g + Eg + 2T2g, seen in Raman spectra alone; 4T1u, seen in infrared spectra alone; and T1g + T2u, seen in neither.", "Only a few kinds of bond are examined in naming a mode's motion, so it may also stretch others.", "The lines are at their harmonic, transverse frequencies. Stability away from Γ wasn't calculated. Intensities are areas, averaged over directions and for a mole of the formula as it's written. A relative one has the largest as 100, and is null where symmetry forbids the line. Only the main shares of the kinetic energy are given.", "The remaining notes are on the crystal's structure and ground state.", "Tb is calculated as trivalent, with its 4f electrons held in the core, so their moment and levels are left out. Its PAW file is pslibrary's, regenerated with an added f projector that was set by agreement with VASP.", "The gap in r²SCAN+rVV10 is usually too narrow, but the 4f levels that are left out, above all Pr's and Tb's, can really lie inside a wide gap, and make the real one narrower still."], "values": {"infrared_active_lines": 4, "strongest_line_cm-1": 262, "its_intensity_km_per_mol": 808, "total_intensity_km_per_mol": 1325, "highest_polar_longitudinal_frequency_cm-1": 297, "lines": [{"frequency_cm-1": 21, "symmetry": "T1g", "relative_intensity": null, "raman_active": false, "kinetic_energy": "Cl 100%", "motion": "turns TbCl₆ groups"}, {"frequency_cm-1": 46, "symmetry": "T2g", "relative_intensity": null, "raman_active": true, "kinetic_energy": "Cs 100%"}, {"frequency_cm-1": 54, "symmetry": "T1u", "relative_intensity": 13, "raman_active": false, "kinetic_energy": "Cs 60%, Tb 19%, Cl 19%"}, {"frequency_cm-1": 78, "symmetry": "T2u", "relative_intensity": null, "raman_active": false, "kinetic_energy": "Cl 100%", "motion": "bends TbCl₆ groups"}, {"frequency_cm-1": 101, "symmetry": "T1u", "relative_intensity": 50, "raman_active": false, "kinetic_energy": "Cl 69%, Tb 25%", "motion": "bends TbCl₆ groups"}, {"frequency_cm-1": 124, "symmetry": "T2g", "relative_intensity": null, "raman_active": true, "kinetic_energy": "Cl 100%", "motion": "bends TbCl₆ groups"}, {"frequency_cm-1": 187, "symmetry": "T1u", "relative_intensity": 1, "raman_active": false, "kinetic_energy": "Na 81%, Tb 18%"}, {"frequency_cm-1": 241, "symmetry": "Eg", "relative_intensity": null, "raman_active": true, "kinetic_energy": "Cl 100%", "motion": "stretches Tb–Cl antisymmetrically"}, {"frequency_cm-1": 262, "symmetry": "T1u", "relative_intensity": 100, "raman_active": false, "kinetic_energy": "Cl 79%", "motion": "stretches Tb–Cl antisymmetrically"}, {"frequency_cm-1": 298, "symmetry": "A1g", "relative_intensity": null, "raman_active": true, "kinetic_energy": "Cl 100%", "motion": "stretches Tb–Cl symmetrically"}]}, "structure": {"cell": {"a": 10.658}, "sites": [["Cs", "8c", 0.25, 0.25, 0.25], ["Na", "4a", 0, 0, 0], ["Tb", "4b", 0.5, 0.5, 0.5], ["Cl", "24e", 0.2535, 0, 0]], "relaxed_in": "r²SCAN+rVV10", "starting_structure": "a calculated one from the Materials Project"}, "ground_state": {"method": "r²SCAN+rVV10", "program": "our DFT code", "energy_above_hull_meV_per_atom": 0, "magnetic_order_without_4f_moments": "none"}, "notes_on_the_results": {"notes": ["The Born charges, as means over directions and each element's atoms, are 1.31 for Cs, 1.24 for Na, 3.45 for Tb and −1.22 for Cl. A line's dipole needn't follow from the mean Born charges, since their principal values run from −1.86 to −0.89 for Cl. A flat surface's strongest phonon polariton, at which the permittivity is −1, lies at 287 cm⁻¹."]}, "run_times": {"this_property": ["Our DFT code, r²SCAN+rVV10 finite-difference Γ-point phonons with their ground state (10 atoms, 3×3×3 k-mesh): 3.7 min on 16 vCPUs (AMD EPYC).", "Our DFT code, r²SCAN DFPT permittivity and Born charges with their ground state (10 atoms, 3×3×3 k-mesh, 4×4×4 k-mesh for the field's response in a reduced basis, 8×8×8 k-mesh for the sum of the electric susceptibility): 2.5 min on 4 vCPUs (AMD EPYC).", "Together these used 69 vCPU-minutes."]}}